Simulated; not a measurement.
{"formula": "ZrSe3", "space_group": "P2_1/m", "property": "phonon-limited carrier mobility", "of": {"carriers": "holes"}, "method": {"name": "Iterated Boltzmann equation with all phonons and electron–phonon matrix elements in PBEsol at the structure given, dipoles and quadrupoles included, on bands that our own script fitted to HSE06's, with spin–orbit coupling in the bands but not in the permittivities", "program": "ABINIT 10.8.3, and our DFT code for HSE06's bands", "known_error": "It leaves out defects, dopants and two-phonon scattering, and in our tests on ten mobilities it gave 0.7 to 3.2 times the measured value, and typically 1.7 times. None of those ten was across layers, where GaSe's electrons got 5 to 6.5 times their measured mobility."}, "notes": ["The conductivity mass is the harmonic mean over three axes.", "Values without an axis are means over directions.", "The acoustic phonons' share is that of the resistivity's mean over directions, on the coarser mesh of wavevectors."], "caution": "Some of these results are doubtful; see the notes after them.", "structure": {"cell": {"a": 5.438, "b": 3.762, "c": 9.494, "beta": 97.56}, "sites": [["Zr", "2e", 0.2144, 0.25, 0.3435], ["Se", "2e", 0.0445, 0.25, 0.8267], ["Se", "2e", 0.6141, 0.25, 0.8326], ["Se", "2e", 0.737, 0.25, 0.4456]], "relaxed_in": "r²SCAN+rVV10", "starting_structure": "a measured one from the Crystallography Open Database"}, "values": {"drift_mobility_300K_cm2_per_V_s": 65, "principal_drift_mobility_300K_cm2_per_V_s": [21, 29, 150], "weighted_mobility_300K_cm2_per_V_s": 68, "diffusion_coefficient_300K_cm2_per_s": 1.7, "momentum_relaxation_time_300K_fs": 22, "acoustic_branches_share_of_resistance_to_nearest_5_percent": 5, "conductivity_mass_300K_in_electron_masses": 0.6, "principal_conductivity_mass_300K_in_electron_masses": [0.23, 2.3, 3.2], "density_of_states_mass_of_all_valleys_300K_in_electron_masses": 1.0, "effective_density_of_states_300K_1e19_per_cm3": 2.6, "modelled_seebeck_coefficient_at_1e18_per_cm3_300K_microvolt_per_K": 450, "modelled_highest_power_factor_300K_microwatt_per_cm_K2": 8.1, "electronic_permittivity": 9.4, "static_permittivity": 13.2, "highest_phonon_energy_meV": 39}, "ground_state": {"method": "r²SCAN+rVV10", "program": "our DFT code", "energy_above_hull_meV_per_atom": 0, "magnetic_order": "none"}, "notes_on_the_results": {"notes": ["The holes lie in one valley at Γ.", "The permittivities are PBEsol's, with its gap widened by 0.77 eV, as much as HSE06 widens it between PBEsol's edges. 1/ε∞ − 1/ε₀, together with the polar phonons' energy, sets how strongly those of long wavelength scatter. At shorter wavelengths the scattering keeps more of PBEsol's own screening.", "The Seebeck coefficient and the power factor are from a model with these carriers alone, in which the conductivity is a power of the energy, fitted to the Boltzmann equation's solution. The power factor is the highest within the doping that the model covers, at about 3 × 10¹⁹ per cm³. The model leaves out scattering by dopants, screening by their carriers, and phonon drag. In our tests on 19 samples of seven crystals, within the doping that it covers, it gave 0.3 to 1.4 times the measured Seebeck coefficients, and typically 0.8 times. It gave 1.2 to 6 times four measured power factors. With a third as many wavevectors the power factor is 10% higher.", "With PBEsol's own bands (conductivity mass 0.55 mₑ) and electronic permittivity (11.4), the mobility would be about the same. With a third as many wavevectors for the carriers, the mobility changes by under 2%. That is for the mean. The coarser mesh gives principal values of 21, 27 and 150.", "The phonon that bends the layers is hard to interpolate, and its speed wasn't corrected, so the scattering by it may be wrong.", "The remaining notes are on the crystal's structure and ground state.", "At its size, the gap in r²SCAN+rVV10 is typically 20 to 40% too narrow, by our tests, and can be under half the real one."]}, "run_times": {"this_property": ["ABINIT, PBEsol search for band valleys with its ground state (8 atoms, bands with spin–orbit coupling): 8.2 min on 32 vCPUs (Intel Xeon).", "ABINIT, PBEsol DFPT electron–phonon coupling with its ground state and iterative Boltzmann mobilities (8 atoms, 24-point q-mesh, k-meshes up to 18×66×10 near the band edge, bands with spin–orbit coupling): 61 min on 60 vCPUs (Intel Xeon)."]}}